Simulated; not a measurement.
{"formula": "RbTlMgCl4", "space_group": "P2_1/m", "property": "orbital make-up of the electronic states", "method": {"name": "r²SCAN+rVV10, with Löwdin's projections of the states", "program": "our DFT code", "known_error": "In our tests on 61 crystals, our DFT code and VASP agreed within 0.05 eV on a centre and 1 point on a share nine times in ten, but another choice of orbitals often changes a share by 10 to 60% of itself, and typically moves a centre by 0.1 eV, or by 0.3 for an early metal's d and 0.7 for a metal's p."}, "notes": ["Our DFT code projects the states on free atoms' orbitals, made orthogonal by Löwdin's method, and our own script averages over energy, so counts and shares are approximate.", "A shell's centre is the mean energy of the middle 80% of its filled states, over all its element's atoms, and its marks are the means around their 10% and 90% points. Its count includes its share of the bonds, so a formally empty shell has one too.", "Energies are from the valence-band top, and states are counted down to −17 eV. A shell may have gaps between its marks, so its centre is a mean and needn't be a level. Weight in a distant band can pull a mark far out, and the centre too.", "The shares of the highest filled and the lowest empty state are means over any states that are degenerate with them. Those within 0.3 eV can differ, since a flatter band nearby can outweigh that state.", "The rest of the states lies in shells that aren't named, such as most elements' outer s, or in no orbital, as between the atoms. Most metals' empty p shells aren't projected on, so their neighbours' counts and shares take in part of that weight.", "These states are calculated without spin–orbit coupling, which would split Rb 4p and Tl 6p.", "The remaining notes are on the crystal's structure and ground state.", "Without spin–orbit coupling, the gap in r²SCAN+rVV10 of a halide of Tl or Pb is typically about 10% too narrow.", "With spin–orbit coupling a gap in r²SCAN+rVV10 is usually too narrow, so it needn't be nearer the real one than the gap without."], "values": {"filled_shells": {"Rb 4p": {"electrons_per_atom": 6.0, "centre_eV": -8.88, "lower_mark_eV": -8.9, "upper_mark_eV": -8.8}, "Tl 6s": {"electrons_per_atom": 1.9, "centre_eV": -2.88, "lower_mark_eV": -4.2, "upper_mark_eV": -0.2}, "Tl 6p": {"electrons_per_atom": 0.8, "centre_eV": null, "lower_mark_eV": null, "upper_mark_eV": -1.3}, "Cl 3p": {"electrons_per_atom": 5.7, "centre_eV": -1.51, "lower_mark_eV": -2.7, "upper_mark_eV": -0.7}}, "shares_within_0.3_eV_of_the_valence_band_top_percent": {"Cl 3p": 70, "Tl 6s": 29, "Tl 6p": 1, "the rest": 1}, "shares_within_0.3_eV_of_the_conduction_band_bottom_percent": {"Tl 6p": 81, "Cl 3p": 10, "the rest": 9}, "shares_of_the_highest_filled_state_percent": {"Cl 3p": 69, "Tl 6s": 29, "the rest": 2}, "shares_of_the_lowest_empty_state_percent": {"Tl 6p": 82, "Cl 3p": 8, "the rest": 9}}, "structure": {"cell": {"a": 6.645, "b": 7.068, "c": 9.456, "beta": 111.52}, "sites": [["Rb", "2e", 0.1725, 0.25, 0.4102], ["Tl", "2e", 0.3265, 0.25, 0.9797], ["Mg", "2e", 0.705, 0.25, 0.7849], ["Cl", "2e", 0.8846, 0.25, 0.0489], ["Cl", "2e", 0.941, 0.25, 0.6573], ["Cl", "4f", 0.524, 0.4914, 0.2823]], "relaxed_in": "r²SCAN+rVV10", "starting_structure": "a calculated one from the Alexandria database"}, "ground_state": {"method": "r²SCAN+rVV10", "program": "our DFT code", "energy_above_hull_meV_per_atom": 55, "magnetic_order": "none"}, "notes_on_the_results": {"notes": ["Part of Tl 6p lies far down, among the s bands, which pull its lower mark down to −13.9 eV, and can pull its centre too, which comes out at −4.18 eV, so neither is given as a value.", "The highest energy at which Rb 4p holds most of the states is −8.83 eV, and the next band begins 4.50 eV above that."]}, "run_times": {"this_property": ["Our DFT code, r²SCAN+rVV10 single point with density of states (14 atoms, 48 k-points, 504-point k-mesh for the density of states): 58 s on 16 vCPUs (Intel Xeon)."]}}